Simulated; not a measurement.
{"formula": "HfS2", "space_group": "Fd-3m", "property": "Bader charges", "method": {"name": "r²SCAN, with Bader's analysis of the density", "program": "our DFT code", "known_error": "In our tests on over 100 crystals, our DFT code's and VASP's mean charges of an element differed by 0.01 e in the median, and by about 0.3 e at most, in perchlorates, where our DFT code's match a calculation with all the electrons."}, "notes": ["A Bader charge is not an oxidation state: in a salt it's usually smaller, and in an alloy it also counts how the atoms share the space.", "Our own script averages the atoms' charges, and gives any maximum of the density on a bond between two like atoms of a non-metal or metalloid to those atoms.", "The values leave out spin–orbit coupling."], "values": {"mean_charges_e": {"Hf": 2.25, "S": -1.13}, "mean_basin_volumes_Å3": {"Hf": 12.1, "S": 28.7}}, "structure": {"origin_choice": 2, "cell": {"a": 10.359}, "sites": [["Hf", "16c", 0, 0, 0], ["S", "32e", 0.246, 0.246, 0.246]], "relaxed_in": "r²SCAN", "starting_structure": "a calculated one from the Alexandria database"}, "ground_state": {"method": "r²SCAN", "program": "our DFT code", "energy_above_hull_meV_per_atom": 9, "magnetic_order": "none"}, "notes_on_the_results": {"notes": ["The remaining notes are on the crystal's structure and ground state.", "The crystal lies 9 meV per atom above another structure of this formula, one from the Materials Project in space group P-3m1.", "At its size, the gap in r²SCAN is typically 20 to 40% too narrow, by our tests, and can be under half the real one."]}, "run_times": {"this_property": ["Our DFT code, r²SCAN single point with Bader charges (12 atoms, 5×5×5 k-mesh): 9 s on 4 vCPUs (AMD EPYC)."]}}